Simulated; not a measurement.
{"formula": "C10H20O3S2", "space_group": "P-1", "property": "refractive index and optical absorption", "method": {"name": "r²SCAN+rVV10 by independent particles, moved to HSE06's gap, without excitons, local fields, phonons or spin–orbit coupling", "program": "dft", "known_error": "In our tests on three crystals of molecules or rare-gas atoms the refractive index was 6 to 9% too high, partly because their relaxed cells are denser than the measured ones."}, "notes": ["The onsets rest on HSE06's gap, which is too narrow in such crystals, and leave out excitons, which lower a real edge and so take back much of that error, or reverse it. In our two tests, that gap lay 0.3 and 0.4 eV above the measured edge of absorption.", "Coordinates of k are in the reciprocal axes of the conventional cell.", "The remaining notes are on the crystal's structure and ground state.", "In a crystal of molecules, the gap in r²SCAN+rVV10 was typically 35 to 45% narrower than by G₀W₀ in our tests."], "values": {"refractive_index_at_long_wavelengths": 1.66, "electronic_permittivity": 2.77, "refractive_index_at_589_nm": 1.68, "refractive_index_at_589_nm_by_polarisation": {"at 32° from c": 1.64, "at 18° from b": 1.68, "at 42° from a": 1.72}, "birefringence_at_long_wavelengths": 0.078, "birefringence_at_589_nm": 0.082, "abbe_number": 51, "onset_of_direct_absorption_at_1_per_μm_eV": 5.78, "onset_above_band_gap_eV": 0.07, "onset_of_direct_absorption_at_10_per_μm_eV": 6.59, "direct_absorption_at_589_nm_per_μm": 0, "efficiency_of_an_ideal_solar_cell_0.5_μm_thick_by_direct_absorption_percent": 0.0}, "structure": {"cell": {"a": 7.058, "b": 9.023, "c": 9.894, "alpha": 80.3, "beta": 86.04, "gamma": 74.28}, "sites": [["C", "2i", 0.0233, 0.1541, 0.3075], ["C", "2i", 0.0408, 0.142, 0.1554], ["C", "2i", 0.0731, 0.7123, 0.3259], ["C", "2i", 0.1983, 0.5711, 0.4121], ["C", "2i", 0.2227, 0.5933, 0.9907], ["C", "2i", 0.2241, 0.1868, 0.7887], ["C", "2i", 0.2766, 0.4951, 0.8771], ["C", "2i", 0.3899, 0.3171, 0.4025], ["C", "2i", 0.3931, 0.2305, 0.8425], ["C", "2i", 0.4138, 0.1757, 0.3338], ["H", "2i", 0.0199, 0.7251, 0.6746], ["H", "2i", 0.0428, 0.8111, 0.3831], ["H", "2i", 0.0854, 0.904, 0.6413], ["H", "2i", 0.1042, 0.0207, 0.1412], ["H", "2i", 0.0892, 0.5776, 0.0472], ["H", "2i", 0.1357, 0.2109, 0.1002], ["H", "2i", 0.1294, 0.5464, 0.5133], ["H", "2i", 0.1519, 0.7425, 0.2298], ["H", "2i", 0.1349, 0.1461, 0.8752], ["H", "2i", 0.1531, 0.516, 0.809], ["H", "2i", 0.2823, 0.0905, 0.7296], ["H", "2i", 0.3386, 0.5964, 0.4278], ["H", "2i", 0.341, 0.5599, 0.0642], ["H", "2i", 0.3629, 0.2894, 0.5133], ["H", "2i", 0.401, 0.5241, 0.8152], ["H", "2i", 0.4045, 0.2091, 0.2226], ["H", "2i", 0.4774, 0.2796, 0.7573], ["H", "2i", 0.4392, 0.9008, 0.6452], ["H", "2i", 0.4923, 0.1248, 0.8958], ["H", "2i", 0.4724, 0.646, 0.6131], ["O", "2i", 0.1052, 0.3171, 0.7046], ["O", "2i", 0.2329, 0.4402, 0.3431], ["O", "2i", 0.3326, 0.3356, 0.9391], ["S", "2i", 0.1945, 0.7985, 0.9297], ["S", "2i", 0.2505, 0.0533, 0.3962]], "relaxed_in": "r²SCAN+rVV10", "starting_structure": "a measured one from the Crystallography Open Database"}, "ground_state": {"method": "r²SCAN+rVV10", "program": "dft", "energy_above_hull_meV_per_atom": 162, "magnetic_order": "none"}, "notes_on_the_results": {"notes": ["Every transition is moved up by 1.02 eV, which makes the least direct gap 5.77 eV, as in HSE06. The band gap in HSE06 is 5.71 eV, and without phonons nothing is absorbed between the two.", "The transition across r²SCAN+rVV10's least direct gap, at a point near k = (−0.08, 0.13, 0.28), is weak: its Kane energy 2|p|²/m is 0.06 eV, as a mean over polarisations. The first transition at that point whose mean Kane energy is 1 eV or more lies 1.82 eV higher.", "Some polarisation reaches 1 per μm at 5.77 eV, and at 6.36 eV all of them do, a spread of 0.59 eV. The first polarisation lies at 28° from a and the last nearly perpendicular to the ac plane, 77° apart."]}, "run_times": {"this_property": ["HSE06 single point with band energies (70 atoms, 12 k-points, bands at 9 k-points): 38 s on 32 vCPUs (Intel Xeon).", "r²SCAN+rVV10 single point with independent-particle optics (70 atoms, 36 k-points, 245 bands, k·p interpolation between the k-points): 69 s on 16 vCPUs (Intel Xeon).", "r²SCAN+rVV10 single point with independent-particle optics (70 atoms, 36 k-points, 1 k-point for the optics, 108 empty bands): 55 s on 16 vCPUs (Intel Xeon).", "Together these used 53 vCPU-minutes."]}}